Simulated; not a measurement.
{"formula": "Ru2ZrSi", "space_group": "Fm-3m", "property": "spin–orbit splittings at the band edges", "method": {"name": "r²SCAN with spin–orbit coupling", "program": "dft", "known_error": "In our tests on 11 semiconductors with no atom heavier than tellurium, r²SCAN's split-off energies were typically 5% under the measured ones (in Carrier and Wei, arXiv:cond-mat/0403409), while its gaps are usually too narrow, and its spin splittings have had only one test against measurement (Sakano et al., arXiv:1205.3005)."}, "notes": ["The bands, and so the gap, were made self-consistent with spin–orbit coupling, with no atom moved.", "The crystal has an inversion, which with time reversal keeps every level twofold, so no band's spins are split.", "The remaining notes are on the crystal's structure and ground state.", "In an intermetallic compound, boride, carbide or silicide of a transition metal, the gap in r²SCAN can be too wide as well as too narrow."], "values": {"r²SCAN_gap_without_the_coupling_eV": 0.4, "r²SCAN_gap_with_the_coupling_eV": 0.37, "valence_top_at": "Γ", "conduction_bottom_at": "X", "valence_split_off_energy_eV": 0.11, "valence_spin_splitting_meV": 0, "valence_spin_splitting_coefficient_α_eV_Å": 0, "conduction_spin_splitting_meV": 0, "conduction_spin_splitting_coefficient_α_eV_Å": 0}, "structure": {"cell": {"a": 6.176}, "sites": [["Ru", "8c", 0.25, 0.25, 0.25], ["Zr", "4a", 0, 0, 0], ["Si", "4b", 0.5, 0.5, 0.5]], "relaxed_in": "r²SCAN", "starting_structure": "a calculated one from the Materials Project"}, "ground_state": {"method": "r²SCAN", "program": "dft", "energy_above_hull_meV_per_atom": 0, "magnetic_order": "none"}, "notes_on_the_results": {"notes": ["Without the coupling, the valence edge at Γ is a threefold level. With it, the edge there is fourfold, counting spins, and a twofold level lies 112 meV lower, which is the split-off energy.", "Without the coupling, the conduction edge isn't a threefold level that lies clear of the other bands, so it gets no split-off energy."]}, "run_times": {"this_property": ["r²SCAN+SOC single point with band energies (4 atoms, 6×6×6 k-mesh, with a search for the band edges over many further k-points): 7 s on 4 vCPUs (AMD EPYC)."]}}